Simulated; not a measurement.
{"formula": "TaMoSe4", "space_group": "P-6m2", "property": "orbital make-up of the electronic states", "method": {"name": "r²SCAN+rVV10, with Löwdin's projections of the states", "program": "our DFT code", "known_error": "In our tests on 61 crystals, our DFT code and VASP agreed within 0.05 eV on a centre and 1 point on a share nine times in ten, but another choice of orbitals often changes a share by 10 to 60% of itself, and typically moves a centre by 0.1 eV, or by 0.3 for an early metal's d and 0.7 for a metal's p."}, "notes": ["Our DFT code projects the states on free atoms' orbitals, made orthogonal by Löwdin's method, and our own script averages over energy, so counts and shares are approximate.", "A shell's centre is the mean energy of the middle 80% of its filled states, over all its element's atoms, and its marks are the means around their 10% and 90% points. Its count includes its share of the bonds, so a formally empty shell has one too.", "Energies are from the Fermi level, and states are counted down to −17 eV. A shell may have gaps between its marks, so its centre is a mean and needn't be a level. Weight in a distant band can pull a mark far out, and the centre too.", "Densities of states are of both spins, and are converged to about 5%, except beside narrow peaks and in dips. Those at the Fermi level are averaged over about 0.1 eV, so beside a steep edge they take in its tail.", "The rest of the states lies in shells that aren't named, such as most elements' outer s, or in no orbital, as between the atoms. Most metals' empty p shells aren't projected on, so their neighbours' counts and shares take in part of that weight.", "These states are calculated without spin–orbit coupling, which would split Se 4p and Ta 5d.", "The remaining notes are on the crystal's structure and ground state.", "The magnetic orders were compared without spin–orbit coupling, which is strong on Ta, and can change which is lowest."], "caution": "The crystal's structure or ground state is in some doubt; see the notes after the results.", "values": {"filled_shells": {"Ta 5d": {"electrons_per_atom": 3.9, "centre_eV": null, "lower_mark_eV": null, "upper_mark_eV": -0.5}, "Mo 4d": {"electrons_per_atom": 5.2, "centre_eV": -2.86, "lower_mark_eV": null, "upper_mark_eV": -0.8}, "Se 4p": {"electrons_per_atom": 4.3, "centre_eV": -3.26, "lower_mark_eV": -5.4, "upper_mark_eV": -1.3}}, "states_at_the_fermi_level_per_eV_per_atom": 0.25, "mean_states_per_eV_per_atom_in_ranges_from_the_fermi_level": {"−1.5 to 0 eV": 0.54, "−0.3 to 0 eV": 0.23, "0 to 0.3 eV": 0.26, "0 to 1.5 eV": 0.19}, "shares_at_the_fermi_level_percent": {"Ta 5d": 65, "Se 4p": 23, "Mo 4d": 5, "the rest": 7}, "states_at_the_fermi_level_per_eV_per_atom_of_its_element": {"Ta 5d": 0.96, "Mo 4d": 0.073, "Se 4p": 0.086}}, "structure": {"cell": {"a": 3.382, "c": 13.03}, "sites": [["Ta", "1a", 0, 0, 0], ["Mo", "1d", "1/3", "2/3", 0.5], ["Se", "2g", 0, 0, 0.3748], ["Se", "2h", "1/3", "2/3", 0.1296]], "relaxed_in": "r²SCAN+rVV10", "starting_structure": "a calculated one from the Open Quantum Materials Database"}, "ground_state": {"method": "r²SCAN+rVV10", "program": "our DFT code", "energy_above_hull_meV_per_atom": 18, "magnetic_order": "ferromagnetic", "kind_of_order_is_decided_in_this_method": false}, "notes_on_the_results": {"notes": ["Part of Ta 5d lies far down, among the s bands, which pull its lower mark down to −8.9 eV, and can pull its centre too, which comes out at −3.01 eV, so neither is given as a value.", "Part of Mo 4d lies far down, among the s bands, which pull its lower mark down to −7.2 eV, so that isn't given as a value.", "Within 1.5 eV of the Fermi level the density of states, per eV and atom and averaged over about 0.1 eV, is highest (0.91) at −1.05 eV. Within 1.5 eV of the Fermi level it is lowest (0.076) at +0.90 eV.", "The remaining notes are on the crystal's structure and ground state.", "The crystal lies 18 meV per atom above another structure of this formula, one from our own calculations in space group Pm.", "The magnetic order is undecided, since the lowest states are too close to rank with confidence. DFT often gives a metal weak moments that the real one lacks, so this one's may not be real."]}, "run_times": {"this_property": ["Our DFT code, r²SCAN+rVV10 single point with density of states, 2 runs (6 atoms, 2,420-point k-mesh for the density of states, spin-polarised): 63 s (1,296 k-points) and 1.8 min (432 k-points) on 16 vCPUs (AMD EPYC)."]}}